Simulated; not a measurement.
{"formula": "TlCeTe2", "space_group": "R-3m", "property": "magnetic ordering temperature, exchange couplings and magnons", "method": {"name": "r²SCAN linear response, with a classical Monte Carlo", "program": "The DFT code and UppASD 6.0.2", "known_error": "Our tests had too few crystals with such spins to give its error."}, "notes": ["These values belong to the calculated collinear order, which may well not be the real one, and another order would have others.", "The spins are turned slightly, with all the electrons free to relax, and the energy is mapped on E = −Σ J e·e over pairs of unit vectors, so a positive J favours parallel spins.", "The response is on a k-mesh of 135 points, with 92 empty bands and a smearing of 0.05 eV.", "The Curie–Weiss temperature is much rougher than an ordering temperature, and can have the wrong sign where couplings compete.", "With the same couplings, quantum spins S would have mean-field and Curie–Weiss temperatures (S + 1)/S times as large as these classical ones.", "The remaining notes are on the crystal's structure and ground state.", "r²SCAN leaves the 4f electron of trivalent Ce at the Fermi level, which can make an insulator a metal. A partly filled 4f shell has several states in r²SCAN, and a calculation can end in one that is up to 0.1 eV per atom above the lowest.", "r²SCAN+rVV10 can choose the wrong magnetic order, or give one to a crystal that really has none."], "caution": "Some of these results are doubtful; see the notes after them.", "structure": {"cell": {"a": 4.591, "c": 24.121}, "sites": [["Tl", "3a", 0, 0, 0], ["Ce", "3b", 0, 0, 0.5], ["Te", "6c", 0, 0, 0.2411]], "relaxed_in": "r²SCAN+rVV10", "starting_structure": "a calculated one from the Open Quantum Materials Database"}, "values": {"neel_temperature_K": null}, "ground_state": {"method": "r²SCAN+rVV10", "program": "dft", "energy_above_hull_meV_per_atom": 0, "magnetic_order": "antiferromagnetic"}, "notes_on_the_results": {"notes": ["Because of the f moments of Ce, none of the figures below is given as a value.", "In this calculation it is an insulator. Its spins are Ce 1.01 μB, with what they induce around them. Spin–orbit coupling is left out, and the functional describes the f moments of Ce badly, so what follows may be far from the truth.", "The chief couplings in meV, each with the first atom's number of such neighbours and how their spins lie: Ce–Ce −0.37 (6 at 4.59 Å, 67% opposed), +0.03 (6 at 7.95 Å, 67% opposed), −0.03 (6 at 9.18 Å, parallel).", "All of one atom's couplings add up to: Ce +0.59 meV. In such a sum each counts as positive where it favours this order. The model fades them out between 7 and 14 Å, and each sum is of the faded ones, though the chief couplings are given whole. Pairs that the crystal's symmetry relates have different couplings in this order, which no Heisenberg model on a rigid lattice would give. The couplings are therefore averaged, and then add up to: Ce +0.55 meV. In the model, parallel spins lie 1.4 meV per spin above this order, with the structure held.", "Cooled in UppASD, the model ends in a spiral or canted state, 0.39 meV per spin below this order. That gain is 58.8% of the cooled state's energy. In that state the Ce–Ce pairs at 4.59 Å that are parallel in this order have a mean cosine of −0.50, and the Ce–Ce pairs at 4.59 Å that are opposed in this order have a mean cosine of −0.50. That is for the averaged couplings. With those that were calculated, a small turn lowers this order's energy markedly, so a canted state or another order may lie lower.", "In a classical Monte Carlo (UppASD) the cooled state orders at 2.0 K, against 5.2 K in mean field. That state isn't the collinear order that was calculated. Couplings from small turns may not hold so far from the calculated order, so they suggest only that turning some spins would lower it. In one direction its order has next to no stiffness, since its layers or chains are hardly coupled or since couplings cancel, and a lone layer or chain of such spins never quite orders. So the Monte Carlo's figure is only an estimate: the temperature at which the order spreads across the finite sample that was simulated, or across one of its layers. Whether and where the real crystal orders would depend on its anisotropy and on quantum fluctuations, which are left out. The Curie–Weiss temperature is −8.5 K for these classical spins.", "In our tests this response put near neighbours' couplings up to about 4 meV too far in favour of the order that it started from. With couplings as weak as these, that can decide whether the order is stable, and raise its temperature and its magnons' energies and speeds.", "The remaining notes are on the crystal's structure and ground state.", "Beside the open 4f shell of trivalent Ce, the gap in r²SCAN+rVV10 usually opens at the 4f levels, and one of this size was typically a third of HSE06's in our tests."]}, "run_times": {"this_property": ["r²SCAN single point (8 atoms, 60 k-points, spin-polarised, light settings): 32 s on 4 vCPUs (Intel Xeon).", "r²SCAN single point with exchange couplings (8 atoms, 135 k-points, spin-polarised): 5.3 min on 32 vCPUs (Intel Xeon).", "UppASD, classical Heisenberg Monte Carlo temperature scan with the model's ground state (2 spins and 78 couplings per cell, supercells of some thousands of spins): 1.7 min on 16 vCPUs (AMD EPYC).", "Together these used 3.3 vCPU-hours."]}}